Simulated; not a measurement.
{"formula": "LaIrIn5", "space_group": "P4/mmm", "property": "electron–phonon coupling and superconductivity", "method": {"name": "Harmonic phonons and their coupling to the electrons by linear response in PBEsol, with spin–orbit coupling, and then the isotropic Eliashberg equations, with an assumed μ* of 0.13, the conventional value (arXiv:cond-mat/9604124), which we take at the phonons' root mean square energy", "program": "dft", "known_error": "In our tests on 11 heavy superconductors it gave 0.4 to 3.4 times the measured transition temperatures, and typically 0.8 times."}, "notes": ["The mesh of phonons stands for a supercell 12 Å wide. The electrons' smearing of 0.4 eV, with which the phonons were calculated, can hide a weak charge-density wave. For the sums over the Fermi surface, the phonons and their coupling were interpolated onto a much denser mesh.", "A transition temperature of zero means that none was found down to 0.1 K.", "It's in PBEsol since the DFT code's linear response in r²SCAN doesn't take spin–orbit coupling."], "caution": "Some of these results are doubtful; see the notes after them.", "structure": {"cell": {"a": 4.718, "c": 7.62}, "sites": [["La", "1a", 0, 0, 0], ["Ir", "1b", 0, 0, 0.5], ["In", "1c", 0.5, 0.5, 0], ["In", "4i", 0, 0.5, 0.3075]], "relaxed_in": "r²SCAN", "starting_structure": "a calculated one from the Materials Project"}, "values": {"electron_phonon_coupling_lambda": 0.27, "lambda_by_the_element_that_moves": {"La": 0.04, "Ir": 0.04, "In": 0.19}, "three_lowest_branches_share_of_lambda_percent": 25, "most_strongly_coupled_share_of_the_zone_that_gives_half_of_lambda_percent": 46, "superconducting_temperature_K": 0.0, "superconducting_temperature_at_other_mu_star_K": {"0.10": 0, "0.16": 0}, "superconducting_temperature_anisotropic_K": 0.0, "sommerfeld_coefficient_with_phonon_enhancement_mJ_per_K2_per_mol_of_formula_units": 7.3, "states_of_both_spins_at_fermi_level_per_eV_per_atom": 0.35, "plasma_energy_eV": 4.4, "root_mean_square_fermi_speed_1e6_m_per_s": 0.71, "coupling_weighted_logarithmic_mean_phonon_energy_meV": 11, "coupling_weighted_root_mean_square_phonon_energy_meV": 13, "lambda_times_mean_square_phonon_energy_meV2": 44, "phonon_energy_below_which_half_of_lambda_lies_meV": 11, "highest_phonon_energy_meV": 23}, "ground_state": {"method": "r²SCAN", "program": "dft", "energy_above_hull_meV_per_atom": 0, "magnetic_order": "none"}, "notes_on_the_results": {"notes": ["The values aren't for the structure given, but for the one to which it relaxes again in PBEsol without spin–orbit coupling, where its volume is 2.8% smaller.", "With an eighth of the points on the mesh for the Fermi surface, λ comes out 7% lower. That is usually mostly the coarser mesh's own error, and no error bar. The density of states on the mesh for the Fermi surface is 3% below the converged one, so λ is probably about as much too low. The figure that is given for the states at the Fermi level is the converged one, and not the mesh's. The phonons' own mesh wasn't refined. At q = (0, 0, 0.5), q = (0.5, 0, 0.5) and q = (0.5, 0.5, 0.5) in the reciprocal axes of the cell that is given, where a distortion would double the primitive cell, the phonons are merely interpolated, so an instability there could be missed."]}, "run_times": {"this_property": ["PBEsol single point, 2 runs (7 atoms): 7 s (75 k-points) and 14 s (512 k-points) on 4 vCPUs (AMD EPYC).", "PBEsol relaxation (7 atoms, 216 k-points, 5 steps): 14 s on 4 vCPUs (AMD EPYC).", "PBEsol+SOC DFPT electron–phonon coupling with its ground state, Boltzmann resistivity and Eliashberg equations (7 atoms, 216 k-points, 8-point q-mesh, 4,096-point fine k- and q-mesh): 25 min on 60 vCPUs (AMD EPYC).", "Together these used 25 vCPU-hours."]}}